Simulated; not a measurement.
{"formula": "TaCrP", "space_group": "Pnma", "property": "phonon-limited electrical resistivity", "method": {"name": "Harmonic phonons and their coupling to each spin's electrons by linear response in PBEsol, without spin–orbit coupling, and then the Boltzmann equation with the spins held in the ground state's order, whose result our own script scales to the converged plasma energies", "program": "dft", "known_error": "It leaves out magnons and disorder of the spins, and in our tests it gave 0.24 to 0.79 times the measured resistivities of seven magnets that are ordered at 300 K, and Fe's current a polarisation of 21%, against 77% measured in a film (arXiv:2412.20531)."}, "notes": ["The mesh of phonons stands for a supercell 12 Å wide.", "Magnons and disorder of the spins are left out. They add to the resistivity and mix the two spins' currents, the more so the nearer the ordering temperature is, which isn't calculated here. Spin–orbit coupling, which mixes the spins, is left out too, and may matter with Ta.", "A magnet's phonons are interpolated plainly, with no correction from the mesh for the Fermi surface, which can put λ a fifth or more off.", "These numbers are for spins that are held in order, which can itself make directions differ. If the real crystal orders only below 300 K, or not at all, then at 300 K its current isn't polarised, and any disordered moments may scatter more than the phonons do.", "It's in PBEsol since we don't run r²SCAN's linear response on magnets.", "The remaining notes are on the crystal's structure and ground state.", "r²SCAN can give a metal moments that are too large, or that the real one lacks, and can choose the wrong order."], "caution": "Some of these results are doubtful; see the notes after them.", "values": {"resistivity_300K_microohm_cm": 63, "resistivity_by_axis_300K_microohm_cm": {"a": 56, "b": 69, "c": 67}, "current_weighted_mean_free_path_300K_nm": 2.4, "currents_spin_polarisation_towards_the_majority_percent": -33, "largest_size_of_that_polarisation_along_any_direction_percent": 57, "carriers_by_spin": {"majority": {"plasma_energy_eV": 1.9, "states_at_fermi_level_per_eV_per_atom": 0.48, "electron_phonon_coupling_lambda": 0.58, "transport_electron_phonon_coupling": 0.61}, "minority": {"plasma_energy_eV": 2.7, "states_at_fermi_level_per_eV_per_atom": 0.32, "electron_phonon_coupling_lambda": 0.6, "transport_electron_phonon_coupling": 0.61}}}, "structure": {"cell": {"a": 6.244, "b": 3.512, "c": 7.36}, "sites": [["Ta", "4c", 0.03, 0.25, 0.1719], ["Cr", "4c", 0.1435, 0.25, 0.5614], ["P", "4c", 0.2695, 0.25, 0.8688]], "relaxed_in": "r²SCAN", "starting_structure": "a calculated one from the Materials Project"}, "ground_state": {"method": "r²SCAN", "program": "dft", "energy_above_hull_meV_per_atom": 0, "magnetic_order": "ferromagnetic"}, "notes_on_the_results": {"notes": ["The values aren't for the structure given, but for the one to which it relaxes again in PBEsol, where its volume is 2.5% smaller. The moments within its atoms' spheres are 41% below the ground state's, and its net moment is 1.21 μB per formula unit, against the ground state's 1.81.", "The resistivity that is given without an axis is the inverse of the conductivity's mean over directions, any mean free path is a mean too, and each plasma energy a root mean square. The mean free path is so short that a real crystal's resistivity would begin to saturate.", "The current is shared between the spins by Ziman's formula, as if only phonons scattered, and no collision flipped a spin. Its polarisation is then −33% in the mean over directions, and runs from −57% to −8% with the direction.", "Any mean free path isn't scaled to the converged plasma energies, and its convergence wasn't checked. With an eighth of the points on the mesh for the Fermi surface, the resistivity differs by up to 4%. For a spin that carries much of the current, the density of states on the mesh for the Fermi surface is 5% below the converged one, so λ is probably about as much too low. The phonons' own mesh wasn't refined. At q = (0, 0, 0.5), q = (0, 0.5, 0.5), q = (0.5, 0, 0) and q = (0.5, 0.5, 0) in the reciprocal axes of the cell that is given, where a distortion would double the primitive cell, the phonons are merely interpolated, so an instability there could be missed."]}, "run_times": {"this_property": ["PBEsol single point (12 atoms, 60 k-points, spin-polarised): 11 s on 4 vCPUs (Intel Xeon).", "PBEsol single point (12 atoms, 540 k-points, spin-polarised): 24 s on 16 vCPUs (Intel Xeon).", "PBEsol relaxation (12 atoms, 240 k-points, spin-polarised, 6 steps): 14 s on 16 vCPUs (Intel Xeon).", "PBEsol DFPT electron–phonon coupling with its ground state and Boltzmann resistivity (12 atoms, 216 k-points, 8-point q-mesh, 4,096-point fine k- and q-mesh, spin-polarised): 34 min on 60 vCPUs (Intel Xeon).", "Together these used 34 vCPU-hours."]}}